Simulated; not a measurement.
{"formula": "MgSbS2Cl", "space_group": "C2/m", "property": "band gap", "method": {"name": "HSE06, without phonons or spin–orbit coupling, but for the values that name the coupling", "program": "dft", "known_error": "In our tests on 150 semiconductors to which it gave 1 to 4 eV, HSE06 missed the measured gap by 0.3 eV on average, and was up to about 1 eV too narrow in ionic ones."}, "notes": ["The change that spin–orbit coupling makes to the gap is from HSE06 made self-consistent with it.", "Coordinates of k are in the reciprocal axes of the conventional cell."], "caution": "The crystal's structure or ground state is in some doubt; see the notes after the results.", "values": {"band_gap_eV": 2.75, "gap_type": "indirect", "valence_top_at": "zone-boundary point k = (0, 0, 0.5)", "conduction_bottom_at": "zone-boundary point k = (1, 0, 0)", "least_direct_gap_eV": 2.85, "least_direct_gap_at": "zone-boundary point k = (0, 0, 0.5)", "band_gap_with_spin_orbit_eV": 2.7, "least_direct_gap_with_spin_orbit_eV": 2.79}, "structure": {"cell": {"a": 12.424, "b": 3.771, "c": 9.511, "beta": 89.71}, "sites": [["Mg", "2a", 0, 0, 0], ["Mg", "2c", 0, 0, 0.5], ["Sb", "4i", 0.2878, 0, 0.1959], ["S", "4i", 0.0756, 0, 0.7536], ["S", "4i", 0.3607, 0, 0.952], ["Cl", "4i", 0.3746, 0, 0.565]], "relaxed_in": "r²SCAN+rVV10", "starting_structure": "a calculated one, made by putting other elements into a structure from the Materials Project or the Crystallography Open Database and relaxing it with the learned potential PET-OMat"}, "ground_state": {"method": "r²SCAN+rVV10", "program": "dft", "energy_above_hull_meV_per_atom": 7, "band_gap_eV": 2.3, "band_gap_with_spin_orbit_eV": 2.24, "magnetic_order": "none"}, "notes_on_the_results": {"notes": ["The remaining notes are on the crystal's structure and ground state.", "The crystal lies 7 meV per atom above another structure of this formula, one built by analogy with a form of CdSbS₂Cl, in space group Pnma."]}, "run_times": {"this_property": ["HSE06 single point with band energies, 2 runs (10 atoms): 8 s (24 k-points, bands at 1 k-point) and 15 s (48 k-points, bands at 2 k-points) on 16 vCPUs.", "HSE06+SOC single point with band energies (10 atoms, 24 k-points, bands at 1 k-point): 67 s on 16 vCPUs (Intel Xeon).", "Together these used 24 vCPU-minutes."]}}